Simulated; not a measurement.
{"formula": "RbGdCdTe3", "space_group": "Cmcm", "property": "relaxed structure and formation energy", "method": {"name": "r²SCAN+rVV10", "program": "dft"}, "notes": ["A learned potential took the relaxation's first steps, and DFT finished it. No distortion of lower symmetry was looked for, except any that an order of spins or orbitals brings, so the crystal may be unstable against one.", "The values with spin–orbit coupling rest on a further run, with no atom moved and the spins started along c. All the others leave it out.", "The hull is built from a list of measured and predicted phases of these elements, in the same method. Most of those were relaxed by a learned potential and then loosely by DFT, which in a few left the potential's cell as it was.", "A label such as Te1 counts that element's sites, in the structure's order.", "The formation energy is relative to bcc Rb, ferromagnetic hcp Gd, hcp Cd and trigonal Te.", "Our list of phases has no other structure of this formula, so none was compared.", "Its gap is called direct or indirect in the zone of the magnetic cell, which is twice as large as the crystal's primitive cell and folds its bands.", "The gap in r²SCAN+rVV10 is typically 20 to 30% too narrow, by our tests.", "With spin–orbit coupling a gap in r²SCAN+rVV10 is usually too narrow, so it needn't be nearer the real one than the gap without.", "r²SCAN+rVV10 can choose the wrong magnetic order, or give one to a crystal that really has none."], "caution": "Some of these results are doubtful; see the notes after them.", "structure": {"cell": {"a": 4.511, "b": 15.987, "c": 11.807}, "sites": [["Rb", "4c", 0, 0.2486, 0.25], ["Gd", "4a", 0, 0, 0], ["Cd", "4c", 0, 0.5385, 0.25], ["Te", "4c", 0, 0.9286, 0.25], ["Te", "8f", 0, 0.3689, 0.5498]], "relaxed_in": "r²SCAN+rVV10", "before_relaxation": {"source": "a calculated one, made by putting other elements into a structure from the Materials Project or the Crystallography Open Database and relaxing it with the learned potential PET-OMat", "space_group": "Cmcm", "cell": {"a": 4.59, "b": 16.656, "c": 11.935}, "sites": [["Rb", "4c", 0, 0.2466, 0.25], ["Gd", "4a", 0, 0, 0], ["Cd", "4c", 0, 0.5353, 0.25], ["Te", "4c", 0, 0.9293, 0.25], ["Te", "8f", 0, 0.3751, 0.5501]]}}, "values": {"formation_energy_eV_per_atom": -1.264, "energy_above_hull_meV_per_atom": 0, "cohesive_energy_eV_per_atom": 3.59, "band_gap_eV": 1.8, "gap_is_direct": false, "least_direct_gap_eV": 1.83, "density_g_per_cm3": 5.76, "volume_Å3_per_atom": 35.48, "magnetic_order": "antiferromagnetic", "kind_of_order_is_decided_in_this_method": true, "net_moment_μB_per_formula_unit": 0.0, "formation_energy_with_spin_orbit_eV_per_atom": -1.258, "band_gap_with_spin_orbit_eV": 1.45, "dimensions_of_bonding": 3, "is_polar": false, "nearest_neighbours_Å": {"Cd–Te": 2.79, "Gd–Te": 3.13, "Rb–Te": 3.66}, "neighbours": {"Rb": "8 Te (2 at 3.66, 4 at 3.77 and 2 at 4.03 Å) and 2 Cd at 4.05 Å", "Gd": "6 Te (4 at 3.13 and 2 at 3.16 Å) [GdTe₆ octahedron, angles 86 to 94°]", "Cd": "4 Te (2 at 2.79 and 2 at 2.86 Å) [CdTe₄ tetrahedron, angles 104 to 116°]", "Te1": "2 Cd at 2.86 Å (104° apart), 2 Gd at 3.16 Å and 2 Rb at 3.66 Å", "Te2": "1 Cd at 2.79 Å, 2 Gd at 3.13 Å and 3 Rb (2 at 3.77 and 1 at 4.03 Å)"}, "shortest_distances_of_other_pairs_Å": {"Gd–Cd": 3.77}, "lowest_mixture_of_other_formulas": [{"formula": "RbGdTe2", "space_group": "R-3m", "share_of_atoms": 0.667, "formation_energy_eV_per_atom": -1.633, "structure_is_by_analogy": true}, {"formula": "CdTe", "space_group": "F-43m", "share_of_atoms": 0.333, "formation_energy_eV_per_atom": -0.517, "structure_is_from": "the Materials Project"}], "energy_above_that_mixture_meV_per_atom": -3}, "notes_on_the_results": {"notes": ["Through its 6 Te, Gd shares edges with 2 Gd and 4 Cd, and corners with 2 Gd (Gd–Te–Gd 138°). Through its 4 Te, Cd shares edges with 4 Gd, and corners with 2 Cd (Cd–Te–Cd 104°). That count leaves out Rb.", "The relaxed crystal is itself among the listed phases, one from OQMD.", "Its band edges weren't searched for again with spin–orbit coupling, so its gap with that may be too wide."], "on_the_method": {"known_error": "On compounds with a large volume per atom in our tests, it missed measured formation enthalpies by 0.06 eV per atom and volumes by 1.7% on average. Its competing phases and elements may have used any of our builds. Put on one zero, their energies agreed within 0.13 meV per atom in nine of ten, but about one magnetic run in fifty ended in another state."}}, "run_times": {"relaxation_and_ground_state": ["r²SCAN+rVV10 single point, 8 runs (spin-polarised): from 12 s (12 atoms, 24 k-points, light settings) to 40 s (12 atoms, 48 k-points, light settings) on 4 vCPUs, summing to 3.6 min.", "r²SCAN+rVV10 single point, 5 runs (24 atoms, spin-polarised, light settings): from 7 s (12 k-points) to 17 s (15 k-points) on 16 vCPUs, summing to 53 s.", "r²SCAN+rVV10 relaxation, 3 runs (12 atoms, spin-polarised): from 41 s (144 k-points, 2 steps) to 76 s (24 k-points, 8 steps) on 4 vCPUs, summing to 3.0 min.", "r²SCAN+rVV10 relaxation (24 atoms, 72 k-points, spin-polarised, 2 steps): 44 s on 16 vCPUs (AMD EPYC).", "r²SCAN+rVV10 single point with band energies, 2 runs (24 atoms, 72 k-points, spin-polarised): 44 s (bands at 30 k-points) and 76 s (bands at 62 k-points) on 16 vCPUs (AMD EPYC).", "r²SCAN+rVV10 single point with band energies (24 atoms, 8 k-points, bands at 10 k-points, spin-polarised): 65 s on 4 vCPUs (Intel Xeon 6975P-C).", "r²SCAN+rVV10+SOC single point with band energies (24 atoms, 8 k-points, bands at 10 k-points): 68 s on 16 vCPUs (AMD EPYC).", "Together these used 1.8 vCPU-hours."]}}